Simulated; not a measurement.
{"material": "amorphous SiO₂/largely crystalline HfO₂ with an oxide layer of 75% B and 25% Zr", "family": "dipole layers between amorphous silica and largely crystalline hafnia", "design": {"dopant": "B", "codopant": "Zr", "share": 25}, "added_cations_1e14_per_cm2": {"B": 5.44, "Zr": 1.81}, "method": "Learned potentials made this structure. NEP89 quenched the two films, and PET-MAD relaxed them, and then, with every mass set to 25 u, melted the middle of the stack at 5000 K, held it at 3200 K for 4.5 ps, cooled it to 1400 K in 9 ps and then to 100 K, and relaxed it. r²SCAN at 500 eV (PAW, Γ point, dipole correction) then relaxed it for up to 12 steps, towards 0.12 eV/Å. Atoms tagged 0 stayed where the potentials put them, and those tagged 2 moved as one body. The undoped stacks' and crystalline oxides' values were calculated beforehand in the DFT code, with the same PAW files. A threshold shift is the vacuum step of a blank, which is the same stack with a layer of HfO₂, less this stack's.", "check_against_measurements": "This method missed its check: for six elements, differences between mean shifts were 0.32 V off, where 0.25 was allowed and predicting no change gives 0.44. That supports a large change's direction, and not its size. The other quantities are unchecked. No measured shift was compared for B. No measured shift was compared for Zr.", "limits": "There is no silicon channel, gate metal or fixed charge, and the layer was put at the interface by hand. The potentials have no explicit long-range electrostatics. PET-MAD's energies favour large dipoles more than r²SCAN's do, so it probably exaggerates differences between layers. The slab's free faces can set its gap. The melt's height is fixed by an assumed volume for each oxide, which the added thickness mostly repeats.", "note": "This is one small glass. Its step scatters from glass to glass by 0.6 to 1.2 V, depending on the layer, so only the mean of many is a prediction. A state's shares are as the DFT code divides it among the atoms, and another division would give other shares.", "zero_of_the_shifts": "The blank only adds HfO₂ to HfO₂, which should shift nothing, yet its vacuum step lies 0.26 ± 0.05 V from that of the stack with no layer, for an unknown cause. So the zero of these shifts is unsure by about that much, and those from the blank were mostly more negative than the measured ones. This layer's mean shift is negative from the blank and positive from the stack with no layer, so the calculation doesn't show which way it moves a threshold.", "threshold_shift_of_all_cells_V": {"mean": -0.006, "standard_error": 0.083, "cells": 126, "mean_from_the_stack_with_no_layer": 0.252}, "left_out_of_the_mean_because": "the gap was under 0.2 eV", "r2SCAN": {"vacuum_step_hafnia_less_silica_eV": -0.535, "slab_gap_eV": 0.029, "highest_filled_state_shares": {"O": 0.3, "Si": 0.7, "Hf": 0.0, "B": 0.0, "Zr": 0.0}, "lowest_empty_state_shares": {"O": 0.96, "Si": 0.0, "Hf": 0.03, "B": 0.01, "Zr": 0.01}, "threshold_shift_V": -0.754, "largest_force_left_eV_per_angstrom": 0.297, "dopants": {"B": {"effective_coordination_number": 2.96, "oxygen_bond_angstrom": 1.37, "share_of_its_oxygens_on_Si": 0.2, "share_of_its_oxygens_on_Hf": 0.6}, "Zr": {"effective_coordination_number": 6.06, "oxygen_bond_angstrom": 2.141, "share_of_its_oxygens_on_Si": 0.18, "share_of_its_oxygens_on_Hf": 0.82}}, "Si_O_Si_bridges": 40, "oxygens_on_one_Si": 15, "O_O_bonds": 0}, "structure_from_the_learned_potentials": {"cell_angstrom": [10.5, 10.5, 29.0], "elements": "O O O Si O Si Si Si Si O O O Si O O Si O O Si O Si O O Si O Si O Si O Si O O O O O Si O O Si O Si O O O O O O Si O O O O O O O Si O Si Si Si Si O Si O O O O O Si O O O O Hf O Hf Hf O O O O O O O O O Hf Hf O O O Hf O Hf O O O O Hf O Hf O O O Hf O Hf Hf O O O O Hf Hf Hf O Hf Hf O Hf O O O Hf Hf Hf O O O Hf O Hf O O O O O O O O Hf O O O O B B B B O O O O O B B O Zr O O O O O O Zr", "tags": "101001111001011111000011000010001111110101010010000100011110101101010100221221221222211121211122222122112111212212211112111122121221112121111222111111111111111111111", "positions_angstrom": [[3.103, 5.293, 10.08], [8.64, 5.703, 7.646], [2.331, 9.856, 9.26], [5.654, 4.928, 6.836], [6.681, 10.021, 8.946], [5.876, 0.93, 9.28], [0.655, 2.559, 11.029], [3.543, 6.407, 11.163], [1.723, 4.861, 9.359], [6.353, 4.644, 8.283], [8.553, 8.902, 7.528], [1.412, 2.27, 12.396], [1.719, 0.686, 8.627], [5.192, 3.468, 13.388], [9.439, 5.137, 12.324], [7.636, 0.341, 14.045], [2.581, 3.36, 14.457], [1.893, 0.74, 14.442], [2.967, 1.622, 6.058], [2.766, 3.223, 5.747], [8.082, 9.222, 9.025], [2.188, 3.916, 8.116], [7.274, 7.726, 9.398], [1.475, 2.264, 14.039], [8.873, 7.211, 5.499], [7.969, 4.474, 8.493], [9.904, 9.843, 5.487], [2.728, 4.519, 6.701], [9.557, 2.607, 11.328], [0.227, 0.651, 6.028], [0.451, 7.987, 6.869], [4.494, 1.259, 5.565], [7.249, 3.724, 11.946], [8.893, 9.556, 10.385], [8.512, 4.6, 9.952], [3.138, 8.476, 9.342], [1.181, 1.562, 9.866], [6.613, 8.737, 11.59], [8.563, 2.838, 6.105], [7.531, 3.432, 14.614], [8.208, 5.837, 6.075], [7.288, 2.002, 17.554], [2.876, 1.287, 7.652], [1.588, 10.028, 18.026], [8.455, 3.114, 7.719], [5.592, 3.574, 5.971], [0.109, 2.773, 14.732], [9.53, 8.482, 6.315], [0.432, 0.506, 7.644], [6.58, 5.996, 6.028], [1.726, 0.815, 5.366], [2.729, 7.749, 10.719], [4.114, 5.325, 6.962], [0.811, 6.047, 8.655], [7.326, 1.817, 5.69], [8.235, 8.866, 11.791], [4.742, 8.638, 9.463], [6.722, 3.007, 13.291], [5.948, 7.908, 10.339], [1.43, 6.865, 7.403], [8.477, 1.363, 18.734], [1.761, 5.754, 6.252], [8.719, 4.008, 11.431], [0.881, 4.055, 10.434], [8.563, 4.352, 5.42], [2.987, 6.071, 12.652], [5.712, 1.647, 7.804], [5.148, 6.634, 11.011], [5.797, 2.002, 6.233], [8.454, 9.786, 13.092], [2.737, 7.598, 8.033], [9.898, 2.016, 5.724], [8.202, 2.984, 21.821], [9.676, 9.983, 23.205], [1.934, 3.047, 17.989], [9.678, 2.984, 23.205], [1.838, 8.233, 22.102], [9.568, 8.238, 19.477], [0.472, 4.732, 23.573], [2.952, 6.483, 21.818], [9.664, 2.248, 17.848], [5.673, 6.485, 21.624], [8.531, 1.235, 23.634], [3.279, 4.734, 23.632], [8.2, 6.487, 21.822], [3.67, 6.812, 18.92], [6.122, 3.164, 19.112], [2.719, 9.656, 15.274], [0.471, 8.234, 23.576], [6.236, 9.671, 17.386], [5.672, 9.984, 21.624], [0.12, 9.969, 19.559], [6.722, 4.738, 17.78], [2.764, 4.944, 18.447], [0.425, 2.983, 21.617], [5.72, 1.233, 23.581], [2.954, 2.984, 21.817], [8.531, 8.236, 23.634], [4.426, 2.982, 23.208], [8.868, 4.652, 16.715], [7.089, 1.235, 22.109], [3.278, 1.234, 23.631], [4.475, 4.386, 19.158], [4.726, 1.603, 18.634], [7.09, 4.734, 22.108], [8.982, 7.446, 11.928], [5.754, 6.317, 19.237], [2.839, 1.275, 18.235], [0.422, 9.982, 21.618], [6.836, 4.776, 20.126], [0.423, 6.484, 21.619], [8.532, 4.736, 23.633], [2.194, 7.999, 18.112], [7.087, 8.235, 22.111], [1.841, 4.732, 22.102], [8.768, 10.293, 18.385], [4.27, 4.109, 14.979], [7.776, 8.452, 18.218], [1.054, 6.39, 18.071], [4.422, 9.983, 23.208], [4.882, 2.776, 16.209], [8.561, 8.363, 16.375], [8.44, 6.346, 18.324], [10.181, 6.259, 19.578], [1.84, 1.234, 22.101], [9.676, 6.484, 23.205], [1.603, 8.377, 19.984], [5.72, 4.733, 23.578], [1.53, 4.726, 20.012], [4.423, 6.482, 23.208], [5.675, 2.983, 21.623], [8.999, 2.824, 15.847], [3.135, 5.399, 16.466], [9.829, 7.281, 14.681], [3.278, 8.234, 23.63], [6.772, 7.959, 19.935], [0.471, 1.234, 23.573], [9.694, 1.289, 20.003], [1.755, 1.227, 19.95], [1.082, 8.472, 15.94], [0.309, 2.965, 19.493], [2.95, 9.984, 21.818], [8.2, 9.985, 21.821], [5.719, 8.234, 23.583], [1.643, 6.854, 14.395], [8.595, 7.702, 15.209], [3.786, 6.53, 16.018], [1.74, 6.49, 13.086], [0.61, 7.539, 15.057], [6.946, 1.413, 13.042], [4.78, 6.279, 15.13], [3.569, 7.815, 16.505], [4.244, 8.966, 14.376], [7.408, 7.482, 14.562], [8.018, 5.219, 17.578], [9.843, 6.438, 12.221], [9.521, 4.42, 19.642], [5.843, 8.256, 15.589], [6.134, 7.236, 17.443], [6.374, 10.254, 14.924], [3.689, 0.245, 16.619], [7.268, 1.611, 19.884], [0.703, 6.653, 12.232], [8.574, 0.955, 15.177], [5.745, 0.936, 16.654]]}, "structure_after_r2SCAN": {"cell_angstrom": [10.5, 10.5, 29.0], "elements": "O O O Si O Si Si Si Si O O O Si O O Si O O Si O Si O O Si O Si O Si O Si O O O O O Si O O Si O Si O O O O O O Si O O O O O O O Si O Si Si Si Si O Si O O O O O Si O O O O Hf O Hf Hf O O O O O O O O O Hf Hf O O O Hf O Hf O O O O Hf O Hf O O O Hf O Hf Hf O O O O Hf Hf Hf O Hf Hf O Hf O O O Hf Hf Hf O O O Hf O Hf O O O O O O O O Hf O O O O B B B B O O O O O B B O Zr O O O O O O Zr", "tags": "101001111001011111000011000010001111110101010010000100011110101101010100221221221222211121211122222122112111212212211112111122121221112121111222111111111111111111111", "positions_angstrom": [[3.081, 5.312, 10.106], [8.64, 5.703, 7.646], [2.334, 9.855, 9.245], [5.654, 4.928, 6.836], [6.681, 10.021, 8.946], [5.745, 0.836, 9.209], [0.702, 2.521, 11.048], [3.527, 6.44, 11.164], [1.716, 4.852, 9.364], [6.353, 4.644, 8.283], [8.553, 8.902, 7.528], [1.43, 2.132, 12.41], [1.719, 0.686, 8.627], [5.508, 3.57, 13.725], [9.34, 5.067, 12.326], [7.62, 0.096, 14.223], [2.895, 2.716, 14.465], [1.97, 0.203, 14.185], [2.967, 1.622, 6.058], [2.766, 3.223, 5.747], [8.082, 9.222, 9.025], [2.188, 3.916, 8.116], [7.264, 7.726, 9.382], [1.654, 1.801, 14.004], [8.873, 7.211, 5.499], [7.969, 4.474, 8.493], [9.904, 9.843, 5.487], [2.728, 4.519, 6.701], [9.606, 2.534, 11.313], [0.227, 0.651, 6.028], [0.451, 7.987, 6.869], [4.494, 1.259, 5.565], [7.3, 3.391, 11.974], [8.874, 9.535, 10.4], [8.457, 4.529, 9.978], [3.133, 8.482, 9.323], [1.22, 1.556, 9.868], [6.589, 8.734, 11.569], [8.563, 2.838, 6.105], [8.014, 3.234, 14.574], [8.208, 5.837, 6.075], [7.046, 1.339, 17.673], [2.876, 1.287, 7.652], [1.359, 9.654, 18.314], [8.455, 3.114, 7.719], [5.592, 3.574, 5.971], [0.426, 2.302, 14.937], [9.53, 8.482, 6.315], [0.432, 0.506, 7.644], [6.58, 5.996, 6.028], [1.726, 0.815, 5.366], [2.72, 7.784, 10.715], [4.114, 5.325, 6.962], [0.811, 6.047, 8.655], [7.326, 1.817, 5.69], [8.211, 8.812, 11.79], [4.74, 8.64, 9.445], [6.921, 2.863, 13.454], [5.938, 7.899, 10.32], [1.43, 6.865, 7.403], [8.252, 0.902, 18.851], [1.761, 5.754, 6.252], [8.706, 3.887, 11.431], [0.924, 4.028, 10.477], [8.563, 4.352, 5.42], [2.952, 6.231, 12.678], [5.712, 1.647, 7.804], [5.133, 6.638, 10.997], [5.797, 2.002, 6.233], [8.415, 9.645, 13.149], [2.737, 7.598, 8.033], [9.898, 2.016, 5.724], [7.978, 2.581, 21.973], [9.452, 9.58, 23.358], [1.713, 2.642, 18.102], [9.453, 2.58, 23.358], [1.614, 7.83, 22.255], [9.315, 7.803, 19.732], [0.247, 4.328, 23.725], [2.727, 6.08, 21.97], [9.412, 1.855, 17.99], [5.448, 6.082, 21.776], [8.306, 0.832, 23.786], [3.055, 4.33, 23.784], [7.976, 6.083, 21.974], [3.42, 6.429, 19.054], [5.944, 2.716, 19.049], [2.694, 9.16, 15.196], [0.247, 7.831, 23.728], [5.984, 9.036, 17.496], [5.447, 9.58, 21.777], [-0.131, 9.535, 19.751], [7.017, 4.073, 17.82], [2.518, 4.55, 18.486], [0.201, 2.58, 21.77], [5.496, 0.83, 23.733], [2.73, 2.58, 21.97], [8.307, 7.832, 23.787], [4.201, 2.579, 23.36], [9.126, 4.293, 16.848], [6.865, 0.832, 22.262], [3.054, 0.831, 23.783], [4.337, 4.022, 18.972], [4.493, 1.146, 18.73], [6.866, 4.331, 22.26], [8.939, 7.383, 11.898], [5.374, 5.969, 19.554], [2.585, 0.856, 18.39], [0.198, 9.579, 21.771], [6.51, 4.357, 20.192], [0.199, 6.081, 21.771], [8.308, 4.333, 23.785], [1.986, 7.665, 18.196], [6.863, 7.832, 22.263], [1.616, 4.329, 22.255], [8.558, 9.811, 18.546], [4.33, 3.727, 15.236], [7.626, 7.925, 18.421], [0.914, 6.008, 18.134], [4.198, 9.58, 23.361], [5.035, 2.385, 16.411], [8.188, 7.872, 16.435], [8.455, 5.945, 18.401], [10.131, 5.904, 19.742], [1.615, 0.831, 22.254], [9.452, 6.081, 23.358], [1.318, 7.858, 20.111], [5.496, 4.33, 23.73], [1.382, 4.342, 20.13], [4.199, 6.079, 23.36], [5.451, 2.58, 21.776], [9.245, 2.453, 15.896], [2.984, 5.001, 16.492], [9.772, 7.075, 14.785], [3.054, 7.83, 23.782], [6.542, 7.568, 20.093], [0.247, 0.831, 23.726], [9.469, 0.872, 20.124], [1.551, 0.912, 20.126], [0.921, 8.222, 16.238], [0.082, 2.559, 19.65], [2.726, 9.581, 21.97], [7.975, 9.581, 21.974], [5.495, 7.83, 23.735], [1.595, 7.385, 14.23], [8.464, 7.305, 15.233], [3.683, 6.15, 16.15], [1.702, 6.695, 13.012], [0.486, 7.536, 15.156], [6.82, 1.232, 13.38], [4.759, 5.918, 15.348], [3.361, 7.405, 16.598], [4.41, 8.612, 14.578], [7.368, 7.034, 14.473], [8.205, 4.768, 17.704], [9.765, 6.352, 12.197], [9.372, 4.082, 19.844], [5.916, 7.76, 15.701], [6.004, 6.616, 17.71], [6.473, 9.898, 15.16], [3.376, -0.146, 16.689], [7.06, 1.267, 20.013], [0.633, 6.545, 12.234], [8.685, 0.648, 15.276], [5.471, 0.383, 16.813]]}, "run_times": ["melt and quench of 2 cells with the learned potential PET-MAD, 64 runs (165 atoms): 2,003 to 8,393 s each on 4 vCPUs (AMD EPYC, Intel Xeon).", "r²SCAN relaxation, 128 runs (165 atoms): 113 to 844 s each on 16 vCPUs (AMD EPYC, Intel Xeon).", "HSE06 single point, 4 runs (165 atoms): 447 to 680 s each on 16 vCPUs (AMD EPYC, Intel Xeon)."]}